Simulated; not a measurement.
{"formula": "C14H12Cl3N5Os", "space_group": "C2/c", "property": "Bader charges", "method": {"name": "r²SCAN+rVV10, with Bader's analysis of the density", "program": "our DFT code", "known_error": "In our tests on over 100 crystals, our DFT code's and VASP's mean charges of an element differed by 0.01 e in the median, and by about 0.3 e at most, in perchlorates, where our DFT code's match a calculation with all the electrons."}, "notes": ["Sites are numbered by element in the order of the structure's list, and are given only where an element's atoms differ by 0.05 e or more.", "A Bader charge is not an oxidation state: in a salt it's usually smaller, and in an alloy it also counts how the atoms share the space.", "Our own script averages the atoms' charges, and gives any maximum of the density on a bond between two like atoms of a non-metal or metalloid to those atoms.", "The values leave out spin–orbit coupling."], "caution": "The crystal's structure or ground state is in some doubt; see the notes after the results.", "values": {"mean_charges_e": {"Os": 1.86, "C": 0.13, "N": -0.76, "H": 0.16, "Cl": -0.58}, "charges_of_unlike_sites_e": {"C1": -0.02, "C2": -0.02, "C3": -0.03, "C4": 0.49, "C5": 0.44, "C6": 0.0, "C7": 0.02, "N1": -0.52, "N2": -0.8, "N3": -0.85, "H1": 0.06, "H2": 0.52, "H3": 0.08, "H4": 0.07, "H5": 0.1, "H6": 0.15, "Cl1": -0.69, "Cl2": -0.53}, "mean_basin_volumes_Å3": {"Os": 12.7, "C": 10.8, "N": 12.6, "H": 5.7, "Cl": 29.9}}, "structure": {"cell": {"a": 14.286, "b": 12.387, "c": 9.171, "beta": 102.95}, "sites": [["Os", "4e", 0, 0.1995, 0.25], ["C", "8f", 0.0909, 0.389, 0.9515], ["C", "8f", 0.1263, 0.3321, 0.8467], ["C", "8f", 0.1521, 0.4502, 0.0644], ["C", "8f", 0.2123, 0.2065, 0.2298], ["C", "8f", 0.2144, 0.1011, 0.0317], ["C", "8f", 0.2256, 0.3375, 0.8539], ["C", "8f", 0.2503, 0.0438, 0.9244], ["N", "4e", 0, 0.3314, 0.25], ["N", "8f", 0.1227, 0.1753, 0.1699], ["N", "8f", 0.1238, 0.1119, 0.0501], ["H", "8f", 0.0149, 0.3857, 0.9502], ["H", "8f", 0.0619, 0.0833, 0.9839], ["H", "8f", 0.0804, 0.2832, 0.7618], ["H", "8f", 0.1211, 0.4922, 0.1461], ["H", "8f", 0.2028, -0.001, 0.8371], ["H", "8f", 0.2274, 0.2566, 0.3284], ["Cl", "4e", 0, 0.9898, 0.25], ["Cl", "8f", 0.0936, 0.1763, 0.4948]], "relaxed_in": "r²SCAN+rVV10", "starting_structure": "a measured one from the Crystallography Open Database"}, "ground_state": {"method": "r²SCAN+rVV10", "program": "our DFT code", "energy_above_hull_meV_per_atom": 299, "magnetic_order": "none"}, "notes_on_the_results": {"notes": ["The basins leave out 3% of the cell, where the density is under 0.001 electrons per bohr³.", "The remaining notes are on the crystal's structure and ground state.", "Its volume ends 6% smaller and its cell's b ends 6% shorter than in the measured structure from which it began. The calculation leaves out thermal and zero-point expansion.", "In our tests on crystals of molecules, so narrow a gap in r²SCAN+rVV10 was typically 25 to 40% narrower than HSE06's."]}, "run_times": {"this_property": ["Our DFT code, r²SCAN+rVV10 single point with Bader charges (70 atoms, 50 k-points): 24 s on 16 vCPUs (AMD EPYC)."]}}